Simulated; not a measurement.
{"formula": "MgS", "space_group": "P6_3mc", "property": "large polarons", "method": {"name": "r²SCAN, by Fröhlich's model and Feynman's solution of it, from the band masses, the Born charges and the vibrations at Γ", "program": "dft", "known_error": "In our tests on six simple semiconductors and halides, the electrons' coupling lay within 20% of the value that follows from measurements in five (listed by Devreese, arXiv:cond-mat/0004497) and was half of it in CuCl (whose measured phonon we took from memory), and holes, edges of d or f bands and compounds of Pb, Bi or Po weren't tested."}, "notes": ["Masses are in electron masses, at the polar phonons' energy from each band edge, and α is the Fröhlich coupling. The model leaves out short-range forces, which can trap a carrier whatever its α.", "The remaining notes are on the crystal's structure and ground state.", "The gap in r²SCAN is typically 20 to 30% too narrow, by our tests."], "structure": {"cell": {"a": 4.029, "c": 6.455}, "sites": [["Mg", "2b", "1/3", "2/3", 0], ["S", "2b", "1/3", "2/3", 0.3806]], "relaxed_in": "r²SCAN", "starting_structure": "a calculated one from the Open Quantum Materials Database"}, "values": {"electron_frohlich_coupling": 0.911, "electron_polaron_binding_meV": 49, "electron_polaron_mass_m_e": 0.33, "hole_frohlich_coupling": 2.03, "hole_polaron_binding_meV": 112, "hole_polaron_mass_m_e": 2.1, "mean_longitudinal_polar_phonon_meV": 54}, "ground_state": {"method": "r²SCAN", "program": "dft", "energy_above_hull_meV_per_atom": 23, "magnetic_order": "none"}, "notes_on_the_results": {"notes": ["ε∞ is 3.76 and ε₀ is 6.33, and 1/ε∞ − 1/ε₀, as a mean over directions, is 0.108. The longitudinal polar modes that screen most lie at about 54 meV.", "Electrons, at Γ: the conductivity mass is 0.28, and α uses ⟨√m⟩² = 0.28. Summed over the polar modes, α is 0.91, and with a mean phonon of 54 meV the length √(ħ/2mω) is 15.9 Å. The polaron is bound by 49.4 meV, and its mass is 0.33.", "Holes, at Γ: the conductivity mass is 1.2, and α uses ⟨√m⟩² = 1.4. Summed over the polar modes, α is 2.03, and with a mean phonon of 54 meV the length √(ħ/2mω) is 7.1 Å. The polaron is bound by 112 meV, and its mass is 2.1. With the band's anisotropy, the coupling adds to the polaron's mass, to first order, as α = 2.95 would in a round band. By direction and band, the masses run from about 0.28 to 3.3 or more, so one mass stands for them only roughly. The band is no ellipsoid, and by a rough estimate its warping could change the polaron's mass by a tenth to a fifth.", "Each band within 0.12 eV of an edge is calculated out to 0.4 Å⁻¹ from it, and interpolated smoothly between the calculated directions. The conductivity mass is from the carriers' mean squared speed in those bands, by Boltzmann's weights. Their kT is set to two fifths of the phonons' energy, so that a parabolic band's current would be carried at that energy.", "For the coupling and the range of masses, a band is taken as a parabola in each direction, which understates α and the polaron's mass where it flattens further out. Where it doesn't reach the phonons' energy, the parabola is fitted where it comes nearest to that, and is rough. In the coupling, a split-off band counts by its Boltzmann factor at 300 K, or is left out if it's over 0.04 eV away and flat in some direction. A polaron's mass is the conductivity mass times the factor that Feynman's whole solution gives for the ellipsoid that best fits its band.", "The remaining notes are on the crystal's structure and ground state.", "The crystal lies 23 meV per atom above another structure of this formula, a measured one (COD 9008672) in space group Fm-3m."]}, "run_times": {"this_property": ["r²SCAN DFPT Γ-point phonons, permittivity and Born charges with their ground state (4 atoms, 144 k-points, further k-points of its own for the field's response): 23 s on 4 vCPUs (Intel Xeon).", "r²SCAN single point with band energies (4 atoms, 144 k-points, bands at 42 k-points): 6 s on 4 vCPUs (Intel Xeon).", "Together these used 1.9 vCPU-minutes."]}}